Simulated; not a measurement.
{"material": "A free film of polar orthorhombic (Pca2₁) ZrO2 with (001) faces, 2 layers of cations thick, in a 1×2 cell, at its crystal's own lattice, with 1 × (O²⁻ added on the polarisation's positive face and O²⁻ taken off on its negative one) in the cell", "series": ["A free film of polar orthorhombic (Pca2₁) ZrO2 with (001) faces, in a 1×2 cell, at its crystal's own lattice, with 1 × (O²⁻ added on the polarisation's positive face and O²⁻ taken off on its negative one) in the cell. What changes is the thickness.", "A free film of a compound in the phase polar orthorhombic (Pca2₁) with (001) faces, 2 layers of cations thick, in a 1×2 cell, at its crystal's own lattice, with 1 × (O²⁻ added on the polarisation's positive face and O²⁻ taken off on its negative one) in the cell. What changes is the compound."], "method": "Plane-wave PAW DFT in VASP 6.6.1, with static nuclei and a 600 eV cutoff, on a neutral periodic film of Zr8O16 with 14 Å of vacuum and a dipole correction. It was cut from the crystal's r²SCAN+rVV10 structure (indexed on a cell of 5.273, 5.062 and 5.085 Å at 90.0°, 90.0° and 90.0°), with a face of 5.062 × 10.546 Å at 90.0°. Energies are on a 2×1 k-mesh that is shifted off Γ. Levels are on a 2×1 one with Γ, which can miss a band's edge, and so are HSE06's energies, as differences from r²SCAN+rVV10's. One-shot HSE06 is HSE06's energy and levels on r²SCAN+rVV10's orbitals, without self-consistency. There is no vibrational energy, substrate or electrode. The learned potential PET-MAD, with an electrostatic term of ours, relaxed 748 arrangements of a face on 1 cut of the crystal, with the inside held, and then 52 whole films. It also relaxed 14 starts made from the forms that like films take at another thickness or strain, in a smaller cell or in a like compound. This film comes from such a start. With steps from PET-MAD, r²SCAN+rVV10 relaxed 10 structures, and this is the lowest. The others ended +0.65, +1.46, +1.62, +1.93, +2.13, +2.19, +3.00, +3.00 and +3.09 eV from it. One that only DFT keeps may have little or no barrier against leaving its phase. No larger cell was searched, and no other phase unless this film or a like one fell into it. Its cations were cut only as they can be in the face's smallest cell. Every atom was free, with no symmetry. The other functionals' values are single points on that structure and on its crystal's. By our own marks, a film keeps its phase if at most a twentieth of its middle layers' bonds break, as few are new, and as vectors they lie within 0.35 Å of the crystal's on average. A bond that moves by over 1.2 Å counts as broken.", "known_errors": ["We have no measured energy for this sort of ending.", "The crystals' ionisation energies in HSE06, one-shot or self-consistent, against 9 from photoemission on oxides and GaN: 7% off on average (our mark is 10%), and 3 are too large in size; the changes between them are 71% off (mark 50%), and 24 of 27 go the right way. This missed our marks.", "A search with twice the effort, from another seed, found a lower form, by over 0.02 J/m², in 3 of 34 films with an ending or moved ions that keep their phase. The largest gain was 0.09 J/m², or 8% of their mean surface energy.", "The records give the forms so found, but a film with no such start may have missed as much.", "In PBEsol, Quantum ESPRESSO's energies for each area differ from VASP's by 1.1% on average, in 82 of our bare films.", "On average over the 319 of our bare ZrO2 films that had both, one-shot HSE06 differs from self-consistent HSE06 by 0.2% in the energy for each area, +0.05 eV (+0.6%) in the ionisation energy and +0.12 eV (+2.4%) in the gap."], "doubts": ["Some of these results are doubtful; see the notes after them."], "thickness_at_the_crystal's_density_nm": 0.51, "r²SCAN+rVV10_phase": "Of the 28 bonds that its middle has as cut, it has broken 4, and it has made 4 new. As vectors they lie 0.76 Å from the crystal's. The coordination there is 5.1. So it has left its phase, as it was cut.", "energies": {"about": "The film's energy over that of its crystal, for the area of its two faces, so it's their mean.", "excess_energy_J_per_m2": {"r²SCAN+rVV10": 1.391, "r²SCAN": 1.166, "PBEsol": 1.07, "LDA": 1.314, "one-shot HSE06": 1.026, "HSE06": 1.026, "spread_as_percent_of_the_main_value": 26}, "the_compound's_usual_phase": "monoclinic (P2₁/c)", "the_film's_energy_over_that_phase's_crystal_meV_per_cation": {"r²SCAN+rVV10": 1193.6, "r²SCAN": 1021.2, "PBEsol": 943.9, "LDA": 1134.7, "one-shot HSE06": 917.5, "HSE06": 917.7}, "its_own_crystal's_part_of_that_meV_per_cation": {"r²SCAN+rVV10": 34.8, "r²SCAN": 50.0, "PBEsol": 52.3, "LDA": 40.1, "one-shot HSE06": 62.4, "HSE06": 62.7}, "energy_of_the_change_from_the_bare_film_eV": {"for": "each pair of charges", "r²SCAN+rVV10": -1.121, "r²SCAN": -1.019, "PBEsol": -1.301, "LDA": -1.57, "one-shot HSE06": -0.925, "HSE06": -0.933, "methods_agree_on_the_sign": "yes"}}, "r²SCAN+rVV10_stress": {"about": "The film's stress beyond its crystal's, as the mean of its two faces. It's positive where a face would shrink, and x is along the cell's first axis.", "excess_stress_N_per_m": {"xx": -0.5, "yy": 0.74, "xy": 0.01}}, "r²SCAN+rVV10_polarisation": {"the_crystal's_bound_charge_by_formal_charges": "1.82 e on each face of the cell (55 μC/cm²), positive on the bottom", "opposite_charge_of_the_moved_ions_e": 2}, "levels_eV": {"the_top's_vacuum_over_the_bottom's": {"r²SCAN+rVV10": 0.0, "r²SCAN": 0.0, "PBEsol": 0.0, "LDA": 0.0, "HSE06": 0.0}, "about_the_edges": "Against the vacuum beside each face. The film's own edges are its last filled and first empty levels, wherever in the film they lie.", "the_film's_own_edges": {"r²SCAN+rVV10": {"top": {"ionisation_energy": 8.18, "electron_affinity": 3.94}, "bottom": {"ionisation_energy": 8.18, "electron_affinity": 3.94}, "gap": 4.25}, "one-shot HSE06": {"top": {"ionisation_energy": 8.95, "electron_affinity": 3.53}, "bottom": {"ionisation_energy": 8.95, "electron_affinity": 3.53}, "gap": 5.42}, "HSE06": {"top": {"ionisation_energy": 8.95, "electron_affinity": 3.63}, "bottom": {"ionisation_energy": 8.95, "electron_affinity": 3.63}, "gap": 5.32}}}, "r²SCAN+rVV10_structure": {"about": "Coordinations are Hoppe's effective ones, with their weighted bond lengths. An anion's charge is Bader's, with its hydrogens'. A face's anions are those down to 1.2 Å under its outer layer of cations.", "space_group_within_0.05_A": "Pbcm", "its_cut_leaves_two_like_faces": false, "the_crystal": {"coordination": 6.8, "bond_A": 2.148, "bader_charge_e": 2.68, "anions": ["8 O on 3 cations at 2.12 Å, -1.33 e", "8 O on 4 cations at 2.19 Å, -1.35 e"]}, "layers_of_cations_from_the_top": {"coordination": [5.1, 5.1], "bond_A": [2.076, 2.076], "bader_charge_e": [2.59, 2.59]}, "spacings_between_them_A": [2.281], "their_changes_from_the_crystal's_percent": [-10.3], "each_face's_anions_and_any_foreign_ones_inside": {"top": ["4 O on 2 cations at 1.96 Å, -1.22 e", "4 O on 4 cations at 2.22 Å, -1.38 e"], "bottom": ["4 O on 2 cations at 1.96 Å, -1.22 e", "4 O on 4 cations at 2.22 Å, -1.38 e"]}, "cell_A": [[5.062, 0.0, 0.0], [0.0, 10.546, 0.0], [0.0, 0.0, 18.4]], "fractional_positions": {"O": "0.4740 0.3641 0.6200; 0.0257 0.1358 0.6200; 0.4741 0.6358 0.6200; 0.0260 0.8641 0.6200; 0.5428 0.1231 0.5247; 0.9570 0.6231 0.5247; 0.5430 0.8767 0.5247; 0.9570 0.3767 0.5247; 0.4570 0.3767 0.4753; 0.4569 0.6230 0.4753; 0.0429 0.1231 0.4753; 0.0430 0.8767 0.4753; 0.5259 0.8641 0.3800; 0.9739 0.6357 0.3800; 0.5257 0.1357 0.3800; 0.9741 0.3640 0.3800", "Zr": "0.2500 0.2499 0.5640; 0.2500 0.7499 0.5640; 0.6328 0.4999 0.5600; 0.8671 0.9999 0.5600; 0.3671 0.9999 0.4401; 0.1328 0.4999 0.4400; 0.7500 0.7499 0.4360; 0.7499 0.2499 0.4360"}}, "notes_on_the_results": {"doubts": ["This film has left the phase that it was cut from, so its values are those of the lowest form that was found, and its energy for each area isn't that phase's surface energy. ", "The bare film leaves this phase, so the energy of the change from it includes that, and is only rough. "]}, "run_times": ["a crystal's r²SCAN+rVV10 relaxation in VASP, with steps from PET-MAD, 10 runs (12 to 24 atoms): 274 to 1,537 s each on 16 vCPUs (AMD EPYC, Intel Xeon).", "a search of the faces with the learned potential PET-MAD, 5 runs (12 to 24 atoms): 155 to 323 s each on 16 vCPUs (AMD EPYC, Intel Xeon).", "a film's r²SCAN+rVV10 relaxation in VASP, with steps from PET-MAD, 13 runs (24 atoms): 216 to 2,176 s each on 16 vCPUs (AMD EPYC, Intel Xeon).", "relaxations with the learned potential PET-MAD, 5 runs (12 to 24 atoms): 28 to 59 s each on 8 vCPUs (AMD EPYC, Intel Xeon).", "a film's single points in VASP, in r²SCAN+rVV10, r²SCAN, PBEsol and the LDA, with Bader's charges by critic2 (24 atoms): 327 s on 16 vCPUs (AMD EPYC).", "a film's one-shot HSE06 single point in VASP, after one in r²SCAN+rVV10, 2 runs (12 to 24 atoms): 114 to 201 s each on 16 vCPUs (AMD EPYC, Intel Xeon).", "a film's HSE06 single point in VASP, after one in r²SCAN+rVV10, 2 runs (12 to 24 atoms): 417 to 551 s each on 16 vCPUs (AMD EPYC).", "a crystal's single points in VASP, in r²SCAN+rVV10, r²SCAN, PBEsol and the LDA, with Bader's charges by critic2, 2 runs (12 to 24 atoms): 222 to 511 s each on 8 vCPUs (AMD EPYC).", "a crystal's one-shot HSE06 single point in VASP, after one in r²SCAN+rVV10 (24 atoms): 177 s on 16 vCPUs (AMD EPYC).", "a crystal's HSE06 single point in VASP, after one in r²SCAN+rVV10, 3 runs (12 to 24 atoms): 675 to 1,197 s each on 32 vCPUs (AMD EPYC, Intel Xeon).", "a crystal's single points in VASP, in r²SCAN+rVV10, r²SCAN, PBEsol and the LDA, with Bader's charges by critic2, 2 runs (12 atoms): 179 to 240 s each on 16 vCPUs (AMD EPYC).", "a crystal's one-shot HSE06 single point in VASP, after one in r²SCAN+rVV10, 3 runs (12 atoms): 152 to 197 s each on 8 vCPUs (AMD EPYC).", "a film's r²SCAN+rVV10 relaxation in VASP, with steps from PET-MAD, 4 runs (12 atoms): 154 to 1,291 s each on 8 vCPUs (AMD EPYC, Intel Xeon).", "a film's single points in VASP, in r²SCAN+rVV10, r²SCAN, PBEsol and the LDA, with Bader's charges by critic2 (12 atoms): 173 s on 8 vCPUs (Intel Xeon).", "a crystal's HSE06 single point in VASP, after one in r²SCAN+rVV10 (12 atoms): 718 s on 16 vCPUs (AMD EPYC).", "a crystal's r²SCAN+rVV10 relaxation in VASP, with steps from PET-MAD, 2 runs (12 atoms): 330 to 446 s each on 8 vCPUs (Intel Xeon)."]}